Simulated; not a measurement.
{"formula": "SrPd2Pt3", "space_group": "P6/mmm", "property": "orbital make-up of the electronic states", "method": {"name": "r²SCAN, with Löwdin's projections of the states", "program": "our DFT code", "known_error": "In our tests on 61 crystals, our DFT code and VASP agreed within 0.05 eV on a centre and 1 point on a share nine times in ten, but another choice of orbitals often changes a share by 10 to 60% of itself, and typically moves a centre by 0.1 eV, or by 0.3 for an early metal's d and 0.7 for a metal's p."}, "notes": ["Our DFT code projects the states on free atoms' orbitals, made orthogonal by Löwdin's method, and our own script averages over energy, so counts and shares are approximate.", "A shell's centre is the mean energy of the middle 80% of its filled states, over all its element's atoms, and its marks are the means around their 10% and 90% points. Its count includes its share of the bonds, so a formally empty shell has one too.", "Energies are from the Fermi level, and states are counted down to −12 eV. A shell may have gaps between its marks, so its centre is a mean and needn't be a level. Weight in a distant band can pull a mark far out, and the centre too.", "Densities of states are of both spins, and are converged to about 5%, except beside narrow peaks and in dips. Those at the Fermi level are averaged over about 0.1 eV, so beside a steep edge they take in its tail.", "The rest of the states lies in shells that aren't named, such as most elements' outer s, or in no orbital, as between the atoms. Most metals' empty p shells aren't projected on, so their neighbours' counts and shares take in part of that weight.", "The empty d shell of Sr is projected on for the shares, and not for the counts.", "The d shell of Sr is wide enough to take in part of the neighbours' states, so its weight at the Fermi level can be too high.", "These states are calculated without spin–orbit coupling, which would split Pt 5d."], "structure": {"cell": {"a": 5.405, "c": 4.391}, "sites": [["Sr", "1a", 0, 0, 0], ["Pd", "2c", "1/3", "2/3", 0], ["Pt", "3g", 0.5, 0, 0.5]], "relaxed_in": "r²SCAN", "starting_structure": "a calculated one from the Open Quantum Materials Database"}, "values": {"filled_shells": {"Pd 4d": {"electrons_per_atom": 9.3, "centre_eV": -2.7, "lower_mark_eV": -4.9, "upper_mark_eV": -0.9}, "Pt 5d": {"electrons_per_atom": 9.0, "centre_eV": -3.06, "lower_mark_eV": -5.2, "upper_mark_eV": -0.9}}, "states_at_the_fermi_level_per_eV_per_atom": 0.59, "mean_states_per_eV_per_atom_in_ranges_from_the_fermi_level": {"−1.5 to 0 eV": 1.31, "−0.3 to 0 eV": 0.62, "0 to 0.3 eV": 0.65, "0 to 1.5 eV": 0.41}, "shares_at_the_fermi_level_percent": {"Pt 5d": 56, "Pd 4d": 30, "Sr 4d": 3, "the rest": 11}, "states_at_the_fermi_level_per_eV_per_atom_of_its_element": {"Sr 4d": 0.11, "Pd 4d": 0.53, "Pt 5d": 0.66}}, "ground_state": {"method": "r²SCAN", "program": "our DFT code", "energy_above_hull_meV_per_atom": 0, "magnetic_order": "none"}, "notes_on_the_results": {"notes": ["Within 1.5 eV of the Fermi level the density of states, per eV and atom and averaged over about 0.1 eV, is highest (2.67) at −1.45 eV. It stays above half of that from −1.73 to −0.93 eV, which reaches beyond those 1.5 eV. Within 1.5 eV of the Fermi level it is lowest (0.19) at +1.35 eV."]}, "run_times": {"this_property": ["Our DFT code, r²SCAN single point with density of states, 2 runs (6 atoms, 8×8×8 k-mesh, 2,940-point k-mesh for the density of states): 29 to 33 s each on 4 vCPUs (AMD EPYC).", "Of these, the runs added for the analysis of the shells (methods run: r²SCAN) used 1.9 vCPU-minutes.", "Of these, the runs added for the analysis of the Fermi level (methods run: r²SCAN) used 2.2 vCPU-minutes.", "A calculation may also rest on runs that weren't added for it."]}}